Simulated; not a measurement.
{"formula": "Sn3Te2S", "space_group": "Immm", "property": "optical response and colour of a metal", "method": {"name": "r²SCAN+rVV10", "program": "dft", "known_error": "In our tests on 21 metals, its reflectance near 633 nm missed the measured one by 4 percentage points in the median, but by 19 to 28 in copper, TiN and AuAl₂, and in an earlier test by 38 in VN."}, "notes": ["The spectrum is that of independent particles, without local fields or spin–orbit coupling. The free electrons' damping isn't calculated, but taken as 0.1 eV. The transitions between bands are smeared by 0.1 eV, and their lifetimes, which would smooth peaks and dips, are left out.", "A reflectance is a flat surface's at normal incidence, and the colour is that of its mirror reflection in daylight. They and ε are means over polarisations. The film is free-standing and has that mean ε, and the sunlight is AM1.5G. The sphere is far smaller than the wavelength, and a value for a range is a mean over photon energy.", "The remaining notes are on the crystal's structure and ground state.", "The ground state's two gaps alone don't show whether spin–orbit coupling has inverted the bands."], "caution": "Some of these results are doubtful; see the notes after them.", "structure": {"cell": {"a": 4.342, "b": 6.194, "c": 13.003}, "sites": [["Sn", "2a", 0, 0, 0], ["Sn", "4i", 0, 0, 0.3506], ["Te", "4j", 0.5, 0, 0.1737], ["S", "2d", 0.5, 0, 0.5]], "relaxed_in": "r²SCAN+rVV10", "starting_structure": "a calculated one from the Alexandria database"}, "values": {"unscreened_plasma_energy_of_free_electrons_eV": null, "polarisation_of_plasmon_and_onset": "none, as they are those of the mean ε", "lowest_plasmon_eV": null, "interband_onset_eV": null, "reflectance_percent": {"450 nm": 68, "550 nm": 69, "633 nm": 68, "650 nm": 67}, "permittivity_at_633_nm": {"ε1": -1.1, "ε2": 51}, "interband_ε2": {"0.5 eV": 14, "0.75 eV": 22, "1 eV": 37, "1.25 eV": 45, "1.5 eV": 50, "2 eV": 50, "3 eV": 16, "5 eV": 3.1}, "plasmonic_quality_−ε1/ε2_at_633_nm": 0.02, "colour_CIELAB": {"L*": 87, "a*": -1, "b*": 1, "C*": 2}, "sunlight_absorbed_by_an_opaque_piece_percent": 35, "daylight_through_a_10_nm_film_percent": 10, "width_of_hyperbolic_range_eV": 0.0, "absorption_of_a_small_sphere_in_water_um2_per_um3": {"400 to 700 nm": 9.1, "700 to 1350 nm": 2.0}, "mean_interband_ε2_from_800_to_2500_nm": 35}, "ground_state": {"method": "r²SCAN+rVV10", "program": "dft", "energy_above_hull_meV_per_atom": 71, "magnetic_order": "none"}, "notes_on_the_results": {"notes": ["In this method it is a semimetal, whose few free carriers depend on how the Fermi level is smeared. Their plasma energy comes out about 0.4 eV (0.4 along a, 0.5 along b and 0.5 along c), which is too rough to count as a value, and the plasmon gets none either.", "Up to 8 eV, the mean ε₂ of the transitions between bands has local peaks of 53 at 1.8 eV and 4.8 at 6.7 eV. It is already over 1 at 0.3 eV, the lowest energy that is looked at, so no onset is given.", "At 633 nm, by axis, ε is −2.6 + 47i along a, 5.4 + 50i along b and −6.2 + 56i along c. Depending on the polarisation, it reflects 67% along a, 66% along b and 70% along c, a contrast of 4 points.", "The absorption of a small sphere of it in water has no strong, clear peak between 0.5 and 5 eV, but rises to 172 μm² per μm³ by 5 eV. The sphere's plasmon needs ε₁ near −3.5 and a small ε₂.", "From 1.90 eV to 2.00 eV, ε₁ is negative for one polarisation and positive for another. But to count as hyperbolic it has to be larger in size than ε₂ in both, and no such range is 0.05 eV wide. Within that stretch it comes nearest at 1.96 eV, where ε is −2.7 + 47i along a, 5.3 + 50i along b and −6.3 + 55i along c.", "The remaining notes are on the crystal's structure and ground state.", "The ground state's bands, in r²SCAN+rVV10, touch or overlap only slightly, and that functional can close a real gap."]}, "run_times": {"this_property": ["r²SCAN+rVV10 single point with independent-particle optics (6 atoms, 192 k-points, 48 empty bands, k·p interpolation between the k-points): 12 min on 4 vCPUs (AMD EPYC)."]}}